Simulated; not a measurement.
{"formula": "Rb2HgIn2I6", "space_group": "P-1", "property": "relaxed structure and formation energy", "method": {"name": "r²SCAN+rVV10", "program": "our DFT code"}, "notes": ["The values with spin–orbit coupling rest on a further run, with no atom moved. All the others leave it out. In our tests on six compounds, our DFT code and VASP differed by 0.01 eV per atom on average in the coupling's effect on the formation energy.", "The hull is built from a list of measured and predicted phases of these elements, in the same method. Most of those were relaxed by a learned potential and then loosely by DFT, which in a few left the potential's cell as it was.", "A label such as I1 counts that element's sites, in the structure's order.", "The formation energy is relative to bcc Rb, solid Hg, fcc In and solid I₂.", "Our list of phases has no other structure of this formula, so none was compared.", "The gap of a halide in r²SCAN+rVV10 is typically 25 to 35% too narrow, by our tests."], "caution": "Some of these results are doubtful; see the notes after them.", "structure": {"cell": {"a": 5.173, "b": 9.803, "c": 10.572, "alpha": 104.94, "beta": 118.38, "gamma": 87.75}, "sites": [["Rb", "2i", 0.4211, 0.2894, 0.6573], ["Hg", "1a", 0, 0, 0], ["In", "2i", 0.2509, 0.8158, 0.8636], ["I", "2i", 0.0932, 0.4392, 0.3301], ["I", "2i", 0.3555, 0.9025, 0.6482], ["I", "2i", 0.7648, 0.6969, 1.0435]], "relaxed_in": "r²SCAN+rVV10", "before_relaxation": {"source": "a calculated one from the Alexandria database", "space_group": "P-1", "cell": {"a": 6.633, "b": 9.388, "c": 10.529, "alpha": 99.51, "beta": 107.56, "gamma": 104.5}, "sites": [["Rb", "2i", 0.2597, 0.337, 0.6687], ["Hg", "1a", 0, 0, 0], ["In", "2i", 0.1362, 0.8183, 0.8314], ["I", "2i", 0.1771, 0.4723, 0.3398], ["I", "2i", 0.2846, 0.9317, 0.6291], ["I", "2i", 0.4938, 0.7108, 0.9612]]}}, "values": {"formation_energy_eV_per_atom": -0.968, "energy_above_hull_meV_per_atom": 0, "cohesive_energy_eV_per_atom": 2.46, "band_gap_eV": 2.03, "gap_is_direct": true, "least_direct_gap_eV": 2.03, "density_g_per_cm3": 4.99, "volume_Å3_per_atom": 41.23, "magnetic_order": "none", "formation_energy_with_spin_orbit_eV_per_atom": -0.958, "band_gap_with_spin_orbit_eV": 1.97, "least_direct_gap_with_spin_orbit_eV": 1.97, "dimensions_of_bonding": 3, "is_polar": false, "nearest_neighbours_Å": {"Hg–In": 2.7, "In–I": 2.8, "Rb–I": 3.67}, "neighbours": {"Rb": "8 I at 3.67 to 3.94 Å [1 more I at 4.59 Å]", "Hg": "2 In at 2.70 Å (180° apart) and 4 I (2 at 3.47 and 2 at 3.53 Å)", "In": "1 Hg at 2.70 Å and 3 I (1 at 2.80, 1 at 2.85 and 1 at 2.90 Å) [InI₃, with angles of 97, 98 and 108°]", "I1": "1 In at 2.80 Å and 3 Rb (1 at 3.67, 1 at 3.71 and 1 at 3.72 Å)", "I2": "1 In at 2.90 Å, 1 Hg at 3.53 Å and 3 Rb (1 at 3.79, 1 at 3.90 and 1 at 3.94 Å)", "I3": "1 In at 2.85 Å, 1 Hg at 3.47 Å and 2 Rb at 3.69 and 3.86 Å"}, "lowest_mixture_of_other_formulas": [{"formula": "RbInI3", "space_group": "P-1", "share_of_atoms": 0.909, "formation_energy_eV_per_atom": -1.061, "structure_is_by_analogy": true}, {"formula": "Hg", "share_of_atoms": 0.091}], "energy_above_that_mixture_meV_per_atom": -4}, "notes_on_the_results": {"notes": ["DFT reaches this structure both by itself and after a learned potential has taken the relaxation's first steps. No distortion of lower symmetry was looked for, except any that an order of spins or orbitals brings, so the crystal may be unstable against one.", "The crystal's relaxation moved far from the starting structure.", "Through its 4 I, Hg shares edges with 2 In. Through its 3 I, In shares an edge with 1 Hg. That count leaves out Rb.", "No moments survive from a start with parallel spins.", "The band gap is direct, at Γ."], "on_the_method": {"known_error": "On compounds with a large volume per atom in our tests, it missed measured formation enthalpies by 0.06 eV per atom and volumes by 1.7% on average. Its competing phases and elements may have used any of our builds. Put on one zero, their energies agreed within 0.13 meV per atom in nine of ten, but about one magnetic run in fifty ended in another state."}}, "run_times": {"relaxation_and_ground_state": ["The learned potential PET-MAD, first guess at the structure, which DFT may not use (11 atoms): 11 s on 4 vCPUs (AMD EPYC).", "Our DFT code, r²SCAN+rVV10 single point, 2 runs (11 atoms, spin-polarised): 15 s (18 k-points) and 20 s (24 k-points) on 16 vCPUs (Intel Xeon).", "Our DFT code, r²SCAN+rVV10 single point (11 atoms, 16 k-points): 15 s on 4 vCPUs (Intel Xeon).", "Our DFT code, r²SCAN+rVV10 relaxation, 5 runs (11 atoms): from 3 s (16 k-points, 2 steps) to 31 s (24 k-points, 12 steps) on 16 vCPUs, summing to 84 s.", "Our DFT code, r²SCAN+rVV10 single point with band energies (11 atoms, 24 k-points, bands at 68 k-points): 9 s on 16 vCPUs (AMD EPYC).", "Our DFT code, r²SCAN+rVV10 single point with band energies (11 atoms, 24 k-points, bands at 7 k-points): 24 s on 4 vCPUs (Intel Xeon).", "Our DFT code, r²SCAN+rVV10+SOC single point with band energies (11 atoms, 16 k-points, bands at 13 k-points): 16 s on 16 vCPUs (Intel Xeon).", "Together these used 42 vCPU-minutes."]}}